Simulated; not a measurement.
{"formula": "CsLiUS3", "space_group": "Cmcm", "property": "band gap", "method": {"name": "HSE06, without phonons or spin–orbit coupling", "program": "dft", "known_error": "We have no test on such magnets, and in our tests on four magnetic dioxides of actinides HSE06 missed the measured gap by 0.3 eV on average."}, "notes": ["Whether the gap is direct is judged in the zone of the magnetic cell, which is twice as large as the crystal's primitive cell and folds its bands.", "Spin–orbit coupling, which is left out, splits a partly filled f shell, and may change this gap markedly.", "The remaining notes are on the crystal's structure and ground state.", "A partly filled 5f shell has several states in r²SCAN, and a calculation can end in one that is up to 0.1 eV per atom above the lowest, with another gap and another ranking of the magnetic orders.", "The ground state's moments on uranium are the spins alone, without the orbital moments that spin–orbit coupling brings. The real moments on uranium, and their order, may be quite different, or they may vanish.", "r²SCAN puts the filled 5f levels of uranium too high and the empty ones too low, so the real gap may be much wider than r²SCAN's.", "r²SCAN+rVV10 can choose the wrong magnetic order, or give one to a crystal that really has none."], "caution": "The crystal's structure or ground state is in some doubt; see the notes after the results.", "values": {"band_gap_eV": 2.71, "gap_type": "indirect, but nearly direct", "least_direct_gap_eV": 2.73, "band_gap_with_spin_orbit_eV": null}, "structure": {"cell": {"a": 4.125, "b": 14.789, "c": 10.587}, "sites": [["Cs", "4c", 0, 0.2615, 0.25], ["Li", "4c", 0, 0.5398, 0.25], ["U", "4a", 0, 0, 0], ["S", "4c", 0, 0.955, 0.25], ["S", "8f", 0, 0.385, 0.5491]], "relaxed_in": "r²SCAN+rVV10", "starting_structure": "a calculated one from the Open Quantum Materials Database"}, "ground_state": {"method": "r²SCAN+rVV10", "program": "dft", "energy_above_hull_meV_per_atom": 0, "band_gap_eV": 0.79, "band_gap_with_spin_orbit_eV": 0.66, "magnetic_order": "antiferromagnetic"}, "notes_on_the_results": {"notes": ["HSE06 with spin–orbit coupling isn't set up here for magnets. The change that the coupling makes in r²SCAN+rVV10 would leave a gap of 2.58 eV, but what it does to this partly filled shell there needn't hold in HSE06.", "The remaining notes are on the crystal's structure and ground state.", "In its magnetic order, a distortion shifts atoms by up to 0.01 Å, which is averaged out in the structure that is given."]}, "run_times": {"this_property": ["HSE06 single point with band energies, with its SCF unconverged, 2 runs (24 atoms, 12 k-points, bands at 7 k-points, spin-polarised): 57 to 88 s each on 32 vCPUs (AMD EPYC).", "PBEsol+U single point, with its SCF unconverged (24 atoms, 4 k-points, spin-polarised): 54 s on 4 vCPUs (Intel Xeon).", "PBEsol+U single point, 2 runs (24 atoms, 4 k-points, spin-polarised): 31 s to 5.9 min each on 4 vCPUs (Intel Xeon).", "PBEsol+U search for the lowest filling of the orbitals (24 atoms, 4 k-points, spin-polarised, light settings): 2.7 min on 4 vCPUs (Intel Xeon).", "HSE06 single point with band energies (24 atoms, 12 k-points, bands at 7 k-points, spin-polarised): 13 min on 32 vCPUs (Intel Xeon).", "Together these used 8.8 vCPU-hours."]}}